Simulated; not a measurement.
{"formula": "Ag2GeTe2Se", "space_group": "Cmc2_1", "property": "surface energy and band edges", "of": {"face": "(1 1 0)", "termination": "GeTeSe, with Ag at 0.22 Å beneath it as cut"}, "method": {"name": "r²SCAN+rVV10 on a slab, with HSE06 for the band edges that are marked so", "program": "dft", "known_error": "In our tests on ten faces, ionisation energies were on average 0.4 eV off in HSE06 and 0.8 in r²SCAN, and up to 1.1 and 1.7 too low (MgO), and seven faces' affinities 0.3 and 0.4 eV off on average, and up to 0.9 and 1.2; the surface energy is untested."}, "notes": ["The cut breaks 3.8 Ag–Te (2.80 Å) and 3.8 Ge–Se (2.44 Å) bonds per nm², for the two new faces together.", "The slab is bare and stoichiometric. A learned potential (PET-OMat) chose its cut and starting positions, from which r²SCAN+rVV10 relaxed it, with its middle held. A reconstruction may have been missed.", "The values leave out spin–orbit coupling.", "The remaining notes are on the crystal's structure and ground state.", "r²SCAN+rVV10 puts Cu's and Ag's filled d levels too high, so such a compound's gap is typically 0.6 to 1.1 eV too narrow, and can close."], "structure": {"cell": {"a": 13.163, "b": 7.478, "c": 7.023}, "sites": [["Ag", "8b", 0.1513, 0.165, 0], ["Ge", "4a", 0, 0.3503, 0.4902], ["Te", "8b", 0.1616, 0.1884, 0.3897], ["Se", "4a", 0, 0.3504, 0.851]], "relaxed_in": "r²SCAN+rVV10", "starting_structure": "a calculated one from the Alexandria database", "slab": {"atoms": 36, "thickness_A": 19.5, "surface_cell": {"a": 7.02, "b": 7.57, "gamma": 90.0}}}, "values": {"surface_energy_J_per_m2": 0.32, "ionisation_energy_eV": 5.18, "electron_affinity_eV": 5.0, "ionisation_energy_hse06_eV": 5.46, "electron_affinity_hse06_eV": 4.87, "gap_at_face_eV": 0.18, "tensile_surface_stress_averaged_over_directions_N_per_m": 0.2, "outer_atoms_move_out_from_slab_middle_A": {"Te": 0.11, "Se": 0.17, "Ge": -0.61}}, "ground_state": {"method": "r²SCAN+rVV10", "program": "dft", "energy_above_hull_meV_per_atom": 44, "magnetic_order": "none"}, "run_times": {"this_property": ["The learned potential PET-OMat, first guess at the structure, which DFT may not use (12 atoms): 15 s on 4 vCPUs (AMD EPYC).", "The learned potential PET-OMat, screening and relaxations of candidate slabs, 3 runs (at most 128 atoms): from 59 s (1 face) to 4.3 min (12 faces) on 16 vCPUs, summing to 6.5 min.", "r²SCAN+rVV10 relaxation in a fixed cell, 2 runs (24 atoms, 12 k-points, cell with vacuum, 6 steps): 74 s to 2.2 min each on 4 vCPUs.", "r²SCAN+rVV10 relaxation in a fixed cell (36 atoms, 12 k-points, cell with vacuum, 6 steps): 5 s on one H100 GPU.", "r²SCAN+rVV10 single point, 7 runs: from 14 s (12 atoms, 80 k-points) to 2.4 min (36 atoms, 16 k-points, cell with vacuum) on 4 vCPUs, summing to 8.8 min.", "r²SCAN+rVV10 single point, 2 runs: 33 s (12 atoms, 640 k-points) and 74 s (36 atoms, 64 k-points, cell with vacuum) on 16 vCPUs (AMD EPYC).", "r²SCAN+rVV10 single point with band energies (36 atoms, 16 k-points, bands at 16 k-points, cell with vacuum): 5 s on one H100 GPU.", "r²SCAN+rVV10 single point with band energies (12 atoms, 64 k-points, bands at 1 k-point): 31 s on 4 vCPUs (Intel Xeon Platinum 8488C).", "HSE06 single point with band energies, 2 runs (12 atoms, 48 k-points): 59 s (bands at 5 k-points) and 2.2 min (bands at 4 k-points) on 16 vCPUs.", "HSE06 single point (12 atoms, 48 k-points): 3.0 min on 16 vCPUs (AMD EPYC).", "r²SCAN+rVV10 single point with band energies (12 atoms, 48 k-points, bands at 1 k-point): 26 s on 4 vCPUs (AMD EPYC).", "r²SCAN+rVV10 single point with band energies, 2 runs (cell with vacuum): 68 s (36 atoms, 16 k-points, bands at 16 k-points) and 8.1 min (72 atoms, 40 k-points, bands at 17 k-points) on 16 vCPUs (AMD EPYC).", "r²SCAN+rVV10 single point, 2 runs (24 atoms, 9 k-points, cell with vacuum): 34 to 35 s each on 4 vCPUs (AMD EPYC).", "r²SCAN+rVV10 single point, 7 runs: from 28 s (24 atoms, 60 k-points) to 5.9 min (72 atoms, 40 k-points, cell with vacuum) on 16 vCPUs (AMD EPYC), summing to 19 min.", "HSE06 single point, 2 runs (24 atoms, 9 k-points, cell with vacuum): 89 to 97 s each on 16 vCPUs (AMD EPYC).", "r²SCAN+rVV10 relaxation in a fixed cell, 4 runs (cell with vacuum): from 53 s (36 atoms, 12 k-points, 6 steps) to 7.3 min (72 atoms, 6 k-points, 14 steps) on 16 vCPUs, summing to 17 min.", "Together these used 18 vCPU-hours and 10 s of an H100.", "These runs were for 4 cuts of its faces together."]}}